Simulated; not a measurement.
{"formula": "Rb2MnBr3Cl", "space_group": "Ama2", "property": "effective masses", "method": {"name": "r²SCAN+U+rVV10 without spin–orbit coupling or phonons, as the bare bands' conductivity masses, averaged over each edge's carriers at 300 K", "program": "The DFT code and BoltzTraP2 26.3.1"}, "notes": ["A carrier's mass is the harmonic mean over directions.", "The distance to the next band is the least at one k-point, among the states within 0.1 eV of the edge.", "A density-of-states mass is that of one band with both spins which would hold as many carriers.", "The moments are held in their order, which a real crystal may have lost at 300 K. Another order, even of nearly the same energy, can halve or double a heavy mass.", "These masses can depend strongly on the U, and with the same U two codes differed by a quarter in one of our tests. Real carriers in such a crystal may hop as small polarons, which are left out.", "The remaining notes are on the crystal's structure and ground state.", "In our tests on five chlorides and bromides, the gap in r²SCAN with a U was up to 1.5 eV too narrow.", "r²SCAN+U+rVV10 can choose the wrong magnetic order, or give one to a crystal that really has none."], "caution": "Some of these results are doubtful; see the notes after them.", "structure": {"cell": {"a": 10.973, "b": 10.905, "c": 8.063}, "sites": [["Rb", "4a", 0, 0, 0], ["Rb", "4b", 0.25, 0.202, 0.4272], ["Mn", "4b", 0.25, 0.2861, 0.9366], ["Br", "4b", 0.25, 0.0782, 0.7981], ["Br", "8c", 0.0595, 0.2983, 0.1114], ["Cl", "4b", 0.25, 0.436, 0.7232]], "relaxed_in": "r²SCAN+U+rVV10 (U = 1.7 eV on Mn)", "starting_structure": "a calculated one, made by putting other elements into a structure from the Materials Project or the Crystallography Open Database and relaxing it with the learned potential PET-OMat"}, "values": {"electron_mass_mₑ": 0.39, "electron_masses_by_direction_mₑ": {"along c": 0.38, "along a": 0.38, "along b": 0.4}, "electron_density_of_states_mass_mₑ": 0.24, "effective_density_of_conduction_states_at_300_K_per_cm3": 3e+18, "conduction_bottom_at": "Γ", "distance_to_the_next_conduction_band_of_its_spin_eV": 1.3, "distance_to_the_conduction_bottom_of_the_other_spin_eV": 0.31, "hole_mass_mₑ": 7.3, "hole_masses_by_direction_mₑ": {"along c": 6.2, "along a": 8.0, "along b": 8.1}, "hole_density_of_states_mass_mₑ": 4.0, "effective_density_of_valence_states_at_300_K_per_cm3": 2e+20, "valence_top_at": "Γ", "distance_to_the_next_valence_band_of_its_spin_eV": 0.0, "distance_to_the_valence_top_of_the_other_spin_eV": 0.48}, "ground_state": {"method": "r²SCAN+U+rVV10", "program": "dft", "energy_above_hull_meV_per_atom": 43, "magnetic_order": "ferromagnetic", "kind_of_order_is_decided_in_this_method": false}, "notes_on_the_results": {"notes": ["The remaining notes are on the crystal's structure and ground state.", "The magnetic order is undecided, since the lowest states are too close to rank with confidence.", "The gap depends on the order: in r²SCAN+U+rVV10 and on the same k-points, another state, with opposed spins and no net moment, has a gap that is 0.22 eV wider."], "on_the_method": {"known_error": "We have no test on magnets or on bands as narrow as its holes', whose masses depend strongly on the functional and the U, and whose real carriers often hop as small polarons."}}, "run_times": {"this_property": ["r²SCAN+U+rVV10 single point with band energies, 6 runs (14 atoms, 96 k-points, spin-polarised): from 43 s (bands at 26 k-points) to 2.1 min (bands at 151 k-points) on 16 vCPUs (Intel Xeon), summing to 9.6 min.", "BoltzTraP2, band interpolation and Boltzmann transport (14 atoms, 10 bands, 340 irreducible k-points): 10 s on 4 vCPUs (AMD EPYC).", "Together these used 2.6 vCPU-hours."]}}